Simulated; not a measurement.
{"formula": "K6WP4", "space_group": "P6_3mc", "property": "band gap", "method": {"name": "HSE06, without phonons or spin–orbit coupling, but for the values that name the coupling", "program": "dft", "known_error": "In our tests on 150 semiconductors to which it gave 1 to 4 eV, HSE06 missed the measured gap by 0.3 eV on average, and was up to about 1 eV too narrow in ionic ones."}, "notes": ["The change that spin–orbit coupling makes to the gap is from HSE06 made self-consistent with it."], "values": {"band_gap_eV": 1.63, "gap_type": "indirect", "valence_top_at": "Γ", "conduction_bottom_at": "K", "least_direct_gap_eV": 1.71, "least_direct_gap_at": "K", "band_gap_with_spin_orbit_eV": 1.62, "least_direct_gap_with_spin_orbit_eV": 1.7}, "structure": {"cell": {"a": 9.984, "c": 7.904}, "sites": [["K", "6c", 0.1459, 0.8541, 0], ["K", "6c", 0.468, 0.532, 0.3154], ["W", "2b", "1/3", "2/3", 0.7069], ["P", "2b", "1/3", "2/3", 0.9982], ["P", "6c", 0.2058, 0.7942, 0.6139]], "relaxed_in": "r²SCAN+rVV10", "starting_structure": "a calculated one from the Alexandria database"}, "ground_state": {"method": "r²SCAN+rVV10", "program": "dft", "energy_above_hull_meV_per_atom": 0, "band_gap_eV": 1.15, "band_gap_with_spin_orbit_eV": 1.14, "magnetic_order": "none"}, "run_times": {"this_property": ["HSE06 single point with band energies (22 atoms, 36 k-points, bands at 2 k-points): 65 s on 32 vCPUs (Intel Xeon).", "HSE06 single point with band energies (22 atoms, 12 k-points, bands at 1 k-point): 16 s on 16 vCPUs (AMD EPYC).", "HSE06+SOC single point with band energies (22 atoms, 12 k-points, bands at 1 k-point): 3.4 min on 32 vCPUs (Intel Xeon).", "Together these used 2.4 vCPU-hours."]}}